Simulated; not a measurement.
{"formula": "Ge2MoO6", "space_group": "C2/c", "property": "surface energy and band edges", "of": {"face": "(1 0 0)", "termination": "half a plane of O, with Ge at 0.61 Å, half a plane of O at 2.18 Å and O at 2.38 Å beneath it as cut"}, "method": {"name": "r²SCAN+U (U = 2.7 eV on Mo) on a slab, with HSE06 for the band edges that are marked so", "program": "dft", "known_error": "Magnets with a gap are untested, and on ten faces of other crystals ionisation energies were on average 0.8 eV too low in r²SCAN and 0.4 eV off in HSE06, and up to 1.7 and 1.1 too low. No slab in those tests had a U."}, "notes": ["Those differ slightly, which adds to the error of any difference between the runs, and can by itself fail a check.", "The slab was started in the crystal's magnetic order, and no other was tried at the face.", "The moments are sizes, for each element's outermost atoms, however deep those lie. Each is within a sphere whose radius is about 0.4 of its atom's shortest bond, so a change in that bond at the face changes the value by that alone.", "The cut isn't flat, but goes round some atoms.", "The cut breaks 7.8 Ge–O (1.73 Å) bonds per nm², for the two new faces together.", "The slab is bare and stoichiometric. A learned potential (PET-OMat) chose its cut and starting positions, from which r²SCAN+U relaxed it, with its middle held. A reconstruction may have been missed.", "The remaining notes are on the crystal's structure and ground state.", "The gap in r²SCAN+U may be too narrow, but a U on Mo or W can also open a gap in a crystal that is really a metal.", "r²SCAN+U can choose the wrong magnetic order, or give one to a crystal that really has none."], "caution": "Some of these results are doubtful; see the notes after them.", "structure": {"cell": {"a": 9.91, "b": 9.035, "c": 5.649, "beta": 109.71}, "sites": [["Ge", "8f", 0.1961, 0.0879, 0.2373], ["Mo", "4e", 0, 0.4077, 0.25], ["O", "8f", 0.1138, 0.4272, 0.6428], ["O", "8f", 0.1308, 0.0087, 0.4571], ["O", "8f", 0.1357, 0.2683, 0.1957]], "relaxed_in": "r²SCAN+U (U = 2.7 eV on Mo)", "starting_structure": "a calculated one from the Alexandria database", "slab": {"atoms": 90, "thickness_A": 23.3, "surface_cell": {"a": 5.65, "b": 9.03, "gamma": 90.0}}}, "values": {"surface_energy_J_per_m2": 0.8, "ionisation_energy_eV": 6.83, "electron_affinity_eV": 5.41, "ionisation_energy_hse06_eV": 6.92, "electron_affinity_hse06_eV": 5.14, "gap_at_face_eV": 1.42, "tensile_surface_stress_averaged_over_directions_N_per_m": 0.7, "outer_atoms_move_out_from_slab_middle_A": {"O": 0.04}, "moment_within_spheres_of_topmost_atoms_μB": {"Mo": 0.48}, "their_moment_within_spheres_in_the_crystal_μB": {"Mo": 1.07}}, "ground_state": {"method": "r²SCAN+U", "program": "dft", "energy_above_hull_meV_per_atom": 109, "magnetic_order": "ferromagnetic"}, "notes_on_the_results": {"notes": ["Relaxing forms new Ge–O bonds of 1.85 Å in place of severed ones.", "It moves Ge atoms by up to 1.4 Å, so the values are of a face that has rearranged, and may no longer end as it was cut.", "In HSE06 the crystal and the slab may have their open shells in different states, so its band edges are less sure.", "In the slab's middle, the orbitals that have a U started from the crystal's own filling. Near its faces they went on from a thinner slab's, which had started from that too. The free atoms were slightly shaken. Some or all of the outer Mo ions ended in another filling than the crystal's. The outer ions' other fillings weren't searched, and one may lie lower.", "Another cut of this face, which the learned potential puts about as low or lower, wasn't calculated to the end or failed a check.", "The remaining notes are on the crystal's structure and ground state.", "A U works against bonds between atoms of Mo or W, and favours moments in their place. In this crystal, atoms of Mo or W have moments, and their polyhedra share edges or faces. Not all such neighbours really bond. But if these do, their moments, their couplings and the gap may be false, and a form with shorter bonds may be more stable. An oxide may also seem much more stable than it is: of 36 with such moments, the U lowered the energy above the hull in 28, and by over 100 meV per atom in 11."]}, "run_times": {"this_property": ["The learned potential PET-OMat, first guess at the structure, which DFT may not use (18 atoms): 8 s on 4 vCPUs (Intel Xeon).", "The learned potential PET-OMat, screening and relaxations of candidate slabs, 4 runs: from 77 s (at most 96 atoms, 1 face) to 9.1 min (at most 200 atoms, 2 faces) on 16 vCPUs, summing to 19 min.", "r²SCAN+U relaxation in a fixed cell, 2 runs (spin-polarised): 4 s (18 atoms, 54 k-points, 6 steps) and 10 s (54 atoms, 9 k-points, cell with vacuum, 10 steps) on one H100 GPU.", "r²SCAN+U relaxation in a fixed cell, 5 runs (spin-polarised, cell with vacuum): from 69 s (36 atoms, 9 k-points, 10 steps) to 5.5 min (54 atoms, 6 k-points, 33 steps) on 16 vCPUs, summing to 17 min.", "r²SCAN+U relaxation in a fixed cell, 3 runs (spin-polarised): from 81 s (18 atoms, 72 k-points, 6 steps) to 17 min (36 atoms, 9 k-points, cell with vacuum, 11 steps) on 4 vCPUs, summing to 20 min.", "r²SCAN+U single point, 4 runs (spin-polarised): from 21 s (18 atoms, 54 k-points) to 88 s (36 atoms, 12 k-points, cell with vacuum) on 4 vCPUs, summing to 2.8 min.", "r²SCAN+U single point (54 atoms, 9 k-points, spin-polarised, cell with vacuum): 4 s on one H100 GPU.", "r²SCAN+U single point, 10 runs (spin-polarised): from 21 s (36 atoms, 6 k-points, cell with vacuum) to 16 min (90 atoms, 60 k-points, cell with vacuum) on 16 vCPUs (AMD EPYC), summing to 28 min.", "r²SCAN+U single point with band energies, 3 runs (spin-polarised, cell with vacuum): from 2.4 min (54 atoms, 12 k-points, bands at 29 k-points) to 6.1 min (90 atoms, 12 k-points, bands at 22 k-points) on 16 vCPUs (AMD EPYC), summing to 13 min.", "r²SCAN+U single point with band energies (18 atoms, 36 k-points, bands at 1 k-point, spin-polarised): 21 s on 4 vCPUs (AMD EPYC).", "HSE06 single point with band energies (18 atoms, 36 k-points, bands at 5 k-points, spin-polarised): 51 s on 16 vCPUs (AMD EPYC).", "PBEsol+U single point, 2 runs (18 atoms, 12 k-points, spin-polarised): 7 to 14 s each on 4 vCPUs (Intel Xeon).", "PBEsol+U search for the lowest filling of the orbitals (18 atoms, 12 k-points, spin-polarised, light settings): 51 s on 4 vCPUs (Intel Xeon).", "HSE06 single point with band energies (18 atoms, 36 k-points, bands at 5 k-points, spin-polarised): 2.8 min on 16 vCPUs (AMD EPYC).", "HSE06 single point, 3 runs (spin-polarised, cell with vacuum): from 16 min (36 atoms, 6 k-points) to 64 min (54 atoms, 6 k-points) on 16 vCPUs (AMD EPYC), summing to 2.1 h.", "Together these used 57 vCPU-hours and 19 s of an H100.", "These runs were for 4 cuts of its faces together."]}}